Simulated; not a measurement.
{"series": "added F (1/2 for each (1×1) cell), on bare (100) faces of the class: group IV", "what_changes": "the material, and with it the slab's cell and thickness", "about": "These values are gathered from the members' own records, and the series may have further members that aren't given here. A pair of members is compared in the methods that have both. The methods disagree on it if two put it in opposite orders, each by more than any stated margin, and it's otherwise too close to tell if one is within that margin. Signs are counted likewise. A percentage is null where the mean size is within the margin. Agreement between methods doesn't show that they're right.", "quantities": [{"quantity": "the mean energy of 1/2 F₂(g) → F(surface), in eV", "methods_and_checks": ["r²SCAN+rVV10, on the lowest structures that a search on learned potentials and DFT's relaxations found. A mean or a change counts from the starting surface. RPBE, rev-vdW-DF2 and HSE06 are single points on the r²SCAN+rVV10 structures and lattice, and of those only rev-vdW-DF2 has dispersion. The cell keeps the untreated lattice, so a modified layer can be strained. Energies have no zero-point, thermal or spin–orbit terms, and none is a barrier. Against measurements, r²SCAN+rVV10 overbound atoms on metals by a mean 12% of their bonds (28% for halogens), where RPBE erred by 5%, and its shifts of levels were off by 38%. Both missed our marks. No binding energy was checked on a semiconductor."], "members": [{"member": "bare Ge(100), with buckled dimers (p(2×2)), at 3.1 per nm²", "note": "The added atoms lie on the surface, and break none of its back bonds.", "r²SCAN+rVV10": -3.79, "RPBE": -3.36, "rev-vdW-DF2": -3.51, "HSE06": -3.69}, {"member": "bare Si(100), with buckled dimers (p(2×2)), at 3.4 per nm²", "note": "The added atoms lie on the surface, and break none of its back bonds.", "r²SCAN+rVV10": -4.87, "RPBE": -4.38, "rev-vdW-DF2": -4.59, "HSE06": -4.78}, {"member": "bare Si₀.₅Ge₀.₅(100), with buckled dimers (p(2×2)), at 3.3 per nm²", "note": "The added atoms lie on the surface, and break none of its back bonds.", "r²SCAN+rVV10": -4.67, "RPBE": -4.17, "rev-vdW-DF2": -4.39, "HSE06": -4.57}, {"member": "bare diamond(100), with symmetric dimers (2×1), at 7.9 per nm²", "note": "The added atoms lie on the surface, and break none of its back bonds.", "r²SCAN+rVV10": -3.97, "RPBE": -3.48, "rev-vdW-DF2": -3.76, "HSE06": -3.92}], "agreement": {"margin": 0.03, "all methods": {"on_each_member's_sign": {"agree": 4, "disagree": 0}, "on_each_pair's_order": {"agree": 6, "disagree": 0}}, "RPBE against r²SCAN+rVV10": {"on_each_member's_sign": {"agree": 4, "disagree": 0}, "on_each_pair's_order": {"agree": 6, "disagree": 0}, "mean_difference": 0.478, "mean_absolute_difference_as_percent_of_the_mean_size": 11.0, "mean_absolute_difference_in_changes_between_members_as_percent_of_their_mean_size": 5.3}, "rev-vdW-DF2 against r²SCAN+rVV10": {"on_each_member's_sign": {"agree": 4, "disagree": 0}, "on_each_pair's_order": {"agree": 6, "disagree": 0}, "mean_difference": 0.263, "mean_absolute_difference_as_percent_of_the_mean_size": 6.1, "mean_absolute_difference_in_changes_between_members_as_percent_of_their_mean_size": 5.3}, "HSE06 against r²SCAN+rVV10": {"on_each_member's_sign": {"agree": 4, "disagree": 0}, "on_each_pair's_order": {"agree": 6, "disagree": 0}, "mean_difference": 0.085, "mean_absolute_difference_as_percent_of_the_mean_size": 2.0, "mean_absolute_difference_in_changes_between_members_as_percent_of_their_mean_size": 4.1}}}, {"quantity": "the rise of the vacuum level over the slab's inside, in eV", "methods_and_checks": ["r²SCAN+rVV10, on the lowest structures that a search on learned potentials and DFT's relaxations found. A mean or a change counts from the starting surface. RPBE, rev-vdW-DF2 and HSE06 are single points on the r²SCAN+rVV10 structures and lattice, and of those only rev-vdW-DF2 has dispersion. The cell keeps the untreated lattice, so a modified layer can be strained. Energies have no zero-point, thermal or spin–orbit terms, and none is a barrier. Against measurements, r²SCAN+rVV10 overbound atoms on metals by a mean 12% of their bonds (28% for halogens), where RPBE erred by 5%, and its shifts of levels were off by 38%. Both missed our marks. No binding energy was checked on a semiconductor."], "members": [{"member": "bare Ge(100), with buckled dimers (p(2×2)), at 3.1 per nm²", "r²SCAN+rVV10": 1.12, "RPBE": 1.11, "rev-vdW-DF2": 1.14, "HSE06": 1.21}, {"member": "bare Si(100), with buckled dimers (p(2×2)), at 3.4 per nm²", "r²SCAN+rVV10": 0.59, "RPBE": 0.59, "rev-vdW-DF2": 0.62, "HSE06": 0.66}, {"member": "bare Si₀.₅Ge₀.₅(100), with buckled dimers (p(2×2)), at 3.3 per nm²", "r²SCAN+rVV10": 0.71, "RPBE": 0.71, "rev-vdW-DF2": 0.74, "HSE06": 0.76}, {"member": "bare diamond(100), with symmetric dimers (2×1), at 7.9 per nm²", "r²SCAN+rVV10": 1.01, "RPBE": 0.88, "rev-vdW-DF2": 0.87, "HSE06": 1.08}], "agreement": {"margin": 0.03, "all methods": {"on_each_member's_sign": {"agree": 4, "disagree": 0}, "on_each_pair's_order": {"agree": 6, "disagree": 0}}, "RPBE against r²SCAN+rVV10": {"on_each_member's_sign": {"agree": 4, "disagree": 0}, "on_each_pair's_order": {"agree": 6, "disagree": 0}, "mean_difference": -0.035, "mean_absolute_difference_as_percent_of_the_mean_size": 4.1, "mean_absolute_difference_in_changes_between_members_as_percent_of_their_mean_size": 21.2}, "rev-vdW-DF2 against r²SCAN+rVV10": {"on_each_member's_sign": {"agree": 4, "disagree": 0}, "on_each_pair's_order": {"agree": 6, "disagree": 0}, "mean_difference": -0.015, "mean_absolute_difference_as_percent_of_the_mean_size": 6.4, "mean_absolute_difference_in_changes_between_members_as_percent_of_their_mean_size": 27.5}, "HSE06 against r²SCAN+rVV10": {"on_each_member's_sign": {"agree": 4, "disagree": 0}, "on_each_pair's_order": {"agree": 6, "disagree": 0}, "mean_difference": 0.07, "mean_absolute_difference_as_percent_of_the_mean_size": 8.2, "mean_absolute_difference_in_changes_between_members_as_percent_of_their_mean_size": 6.3}}}]}